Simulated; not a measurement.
{"formula": "Ra3PaO6", "space_group": "R-3", "property": "electric field gradients and quadrupole couplings", "method": {"name": "r²SCAN", "program": "dft", "known_error": "In our tests on 74 crystals, none a known magnet or with a U, 83 quadrupole couplings lay typically 10% from the measured ones, but small ones can be far off, and in four salts with nearly degenerate d orbitals Fe's Mössbauer splittings were mostly 1.6 to 3 times too large."}, "notes": ["The gradients are for atoms at rest. Vzz is the tensor's principal value of largest size. A coupling is the size of eQVzz/h, for the isotope's tabulated quadrupole moment Q (Stone, IAEA, INDC(NDS)-0833, 2021). A site's number counts its element's sites in the structure's order.", "Spin–orbit coupling is left out, which can move the gradients at and beside Pa. In our tests it moved some heavy elements' by next to nothing, and Bi's in Bi₂Se₃ by over half.", "We haven't compared a gradient at Ra with measurement, so the known error doesn't cover it.", "The gradients are those of the magnetic state, whose order, uneven filling of the orbitals or slight distortion can give a site a gradient or an asymmetry that the structure's symmetry forbids. Where it makes a site's atoms differ, the largest is given. An NQR line leaves out the hyperfine field of that order, which would split it.", "The remaining notes are on the crystal's structure and ground state.", "Nearly all the compounds of Ra from which the hull is built are copies of like elements' compounds, so a missing competing phase is likelier than usual.", "Few compounds of Pa have been made, so a missing competing phase is likelier than usual.", "The ground state's two gaps alone don't show whether spin–orbit coupling has inverted the bands.", "Without a U, r²SCAN can turn an insulating oxide or halide with moments into a metal.", "r²SCAN can give a metal moments that are too large, or that the real one lacks, and can choose the wrong order."], "caution": "Some of these results are doubtful; see the notes after them.", "structure": {"cell": {"a": 10.866, "c": 12.927}, "sites": [["Ra", "18f", 0.0334, 0.2666, 0.2153], ["Pa", "3a", 0, 0, 0], ["Pa", "3b", 0, 0, 0.5], ["O", "18f", 0.0227, 0.1649, 0.8952], ["O", "18f", 0.0256, 0.1822, 0.4134]], "relaxed_in": "r²SCAN", "starting_structure": "a guess, made by putting other elements into another crystal's structure, with its cell estimated from like compounds, by learned potentials and a fit to DFT's volumes"}, "values": {"sites": {"Ra": {"Vzz_1e21_V_per_m2": -11.9, "asymmetry": 0.96}, "Pa1": {"Vzz_1e21_V_per_m2": null}, "Pa2": {"Vzz_1e21_V_per_m2": null}, "O1": {"Vzz_1e21_V_per_m2": 2.99, "asymmetry": 0.15, "Vzz_axis": "at 16° to its shortest bond (to Pa)", "isotope": "17O", "quadrupole_coupling_size_MHz": 1.85, "highest_NQR_line_MHz": 0.552}, "O2": {"Vzz_1e21_V_per_m2": 3.09, "asymmetry": 0.1, "Vzz_axis": "towards a neighbouring Pa", "isotope": "17O", "quadrupole_coupling_size_MHz": 1.91, "highest_NQR_line_MHz": 0.572}}}, "ground_state": {"method": "r²SCAN", "program": "dft", "energy_above_hull_meV_per_atom": 44, "magnetic_order": "ferromagnetic", "kind_of_order_is_decided_in_this_method": false}, "notes_on_the_results": {"notes": ["In 10²¹ V/m², Vzz comes out as +69.7 (asymmetry 0.00) at Pa1 and −9.53 (asymmetry 0.00) at Pa2. That isn't given as a value, since the f shell may be partly filled, and this calculation can't be relied on for which of its orbitals are filled.", "By Löwdin's projections, O1's p orbital along the axis of Vzz holds 1.53 electrons, and the two across it 1.66 each on average; O2's p orbital along the axis of Vzz holds 1.53 electrons, and the two across it 1.66 each on average. These counts move charge from anions to cations, so they compare only between sites with like neighbours, and to about 0.03 electron. In our tests an imbalance of under 0.2 electron followed the gradient poorly.", "At Ra, a coarser mesh of k-points may change the gradient by up to a quarter, or by 0.04 × 10²¹ V/m² where it is small.", "Where the asymmetry is near 1, Vzz's sign and axis say little.", "The remaining notes are on the crystal's structure and ground state.", "The magnetic order is undecided, since a rougher run with opposed spins, which are slight within the atomic spheres, ended near or below parallel spins and wasn't followed up."]}, "run_times": {"this_property": ["r²SCAN single point with electric field gradients, 2 runs (20 atoms, spin-polarised): 1.9 min (250 k-points) and 3.0 min (432 k-points) on 16 vCPUs (Intel Xeon).", "r²SCAN single point (20 atoms, 250 k-points, spin-polarised): 3.2 min on 16 vCPUs (Intel Xeon).", "Together these used 2.2 vCPU-hours."]}}